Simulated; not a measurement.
{"formula": "BaTaAsO6", "space_group": "P312", "property": "electric field gradients and quadrupole couplings", "method": {"name": "r²SCAN", "program": "dft", "known_error": "In our tests on 74 crystals, 83 quadrupole couplings of various elements lay typically 10% from the measured ones, and within 25% four times in five, though small ones can be far off."}, "notes": ["The gradients are for atoms at rest. Vzz is the tensor's principal value of largest size. A coupling is the size of eQVzz/h, for the isotope's tabulated quadrupole moment Q (Stone, IAEA, INDC(NDS)-0833, 2021).", "Spin–orbit coupling is left out, which can move the gradients at and beside Ta. In our tests it moved some heavy elements' by next to nothing, and Bi's in Bi₂Se₃ by over half.", "The remaining notes are on the crystal's structure and ground state.", "In a wide-gap oxide of Ti, V, Nb, Ta, Mo or W, the gap in r²SCAN is typically 0 to 15% below the measured edge of absorption, by our tests."], "structure": {"cell": {"a": 5.161, "c": 5.735}, "sites": [["Ba", "1a", 0, 0, 0], ["Ta", "1d", "1/3", "2/3", 0.5], ["As", "1f", "2/3", "1/3", 0.5], ["O", "6l", 0.4017, 0.0203, 0.3137]], "relaxed_in": "r²SCAN", "starting_structure": "a calculated one from the Alexandria database"}, "values": {"sites": {"Ba": {"Vzz_1e21_V_per_m2": -11.2, "asymmetry": 0.0, "isotope": "137Ba", "quadrupole_coupling_size_MHz": 63.7, "highest_NQR_line_MHz": 31.8}, "Ta": {"Vzz_1e21_V_per_m2": 14.9, "asymmetry": 0.0, "isotope": "181Ta", "quadrupole_coupling_size_MHz": 1139, "highest_NQR_line_MHz": 244}, "As": {"Vzz_1e21_V_per_m2": -1.22, "asymmetry": 0.0, "Vzz_axis": "along c", "isotope": "75As", "quadrupole_coupling_size_MHz": 9.19, "highest_NQR_line_MHz": 4.59}, "O": {"Vzz_1e21_V_per_m2": 8.59, "asymmetry": 0.21, "isotope": "17O", "quadrupole_coupling_size_MHz": 5.32, "highest_NQR_line_MHz": 1.58}}}, "ground_state": {"method": "r²SCAN", "program": "dft", "energy_above_hull_meV_per_atom": 70, "magnetic_order": "none"}, "notes_on_the_results": {"notes": ["By Löwdin's projections, As's p orbital along the axis of Vzz holds 0.65 electrons, and the two across it 0.66 each on average. These counts move charge from anions to cations, so they compare only between sites with like neighbours, and to about 0.03 electron. In our tests an imbalance of under 0.2 electron followed the gradient poorly."]}, "run_times": {"this_property": ["r²SCAN single point with electric field gradients (9 atoms, 7×7×7 k-mesh): 10 s on 4 vCPUs (AMD EPYC).", "r²SCAN single point (9 atoms, 7×7×7 k-mesh): 11 s on 4 vCPUs (AMD EPYC).", "Together these used 84 vCPU-seconds."]}}